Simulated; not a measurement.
{"formula": "BiGaTeO6", "space_group": "P312", "property": "point defect", "of": {"defect": "Eu on Bi's site"}, "method": {"name": "r²SCAN supercell at one k-point, searched from several starting structures in PBEsol, corrected for its size, and set against HSE06's band edges", "program": "VASP 6.6.1, with our DFT code for the band edges and the permittivity, and pydefect 0.10.1 for the correction", "known_error": "Levels of a 4f shell weren't checked against measurement, but in r²SCAN Eu's lay 1.1 and 2.9 eV nearer the valence band, in two crystals, than an empirical model of spectra puts them; formation energies were 0.5 eV off for Schottky and Frenkel pairs, nearly all in halides, and a like calculation of neutral oxygen vacancies was 0.8 eV off."}, "notes": ["Charges from +2 to −4 were calculated, in a supercell of 72 atoms whose images lie 10.0 Å apart. There, at one mean-value k-point, away from Γ, VASP relaxed 25 defect structures with PBEsol, and then, with r²SCAN, the best at each charge that the defect held. A relaxation stops, often at its first step in the second functional, once it is predicted to gain under 4 meV more in the first or 8 meV in the second, and that gain is counted. One that runs out of steps may have up to 50 meV left. The size correction (after Kumagai and Oba) uses a static permittivity of 22 to 29 by axis.", "Where Eu has a partly filled d or f shell, its levels are less sure, since r²SCAN misplaces such a shell. Spin–orbit coupling is left out, though it is strong in the f shell of Eu.", "The remaining notes are on the crystal's structure and ground state.", "With spin–orbit coupling a gap in r²SCAN is usually too narrow, so it needn't be nearer the real one than the gap without."], "caution": "Some of these results are doubtful; see the notes after them.", "values": {"host_band_gap_eV": 3.58, "stable_charges": [0, -1, -3], "further_charges_may_be_stable": true, "transition_levels": [{"charges": "0/-1", "above_valence_band_eV": 2.37, "below_conduction_band_eV": 1.21}, {"charges": "-1/-3", "above_valence_band_eV": 2.92, "below_conduction_band_eV": 0.67}], "formation_energy_with_fermi_level_at_valence_band_top_eV": {"0": -0.13, "-1": 2.24, "-2": 5.58, "-3": 8.07}, "formation_energy_with_fermi_level_in_mid_gap_eV": -0.13, "growth_for_these_energies": {"favours_the_defect": "most", "chemical_potentials_from_elements_at_0_K_eV": {"Eu": -6.81, "Bi": -1.83}, "in_equilibrium_with": ["solid EuGaTeO₆ (structure by analogy)"]}, "unpaired_electrons": {"0": 6, "-1": 7, "-3": 7}, "capture_of_a_carrier": {"charge_before": -1, "captures": "hole", "zero_phonon_line_eV": 2.37, "relaxation_energy_eV": 0.43, "mean_phonon_energy_meV": 68, "huang_rhys_factor": 6.4, "classical_barrier_to_nonradiative_capture_eV": 2.16, "emission_peak_if_radiative_eV": 1.94, "emission_width_at_300_K_eV": 0.44}}, "structure": {"cell": {"a": 5.163, "c": 5.01}, "sites": [["Bi", "1a", 0, 0, 0], ["Ga", "1d", "1/3", "2/3", 0.5], ["Te", "1f", "2/3", "1/3", 0.5], ["O", "6l", 0.3741, 0.0073, 0.2854]], "relaxed_in": "r²SCAN", "starting_structure": "a calculated one from the Open Quantum Materials Database"}, "ground_state": {"method": "r²SCAN", "program": "our DFT code", "energy_above_hull_meV_per_atom": 0, "magnetic_order": "none"}, "notes_on_the_results": {"notes": ["Its formation energy is below zero at every Fermi level, so either the crystal takes up this defect in bulk, or a competing phase that would limit it isn't listed.", "Aligned by the mean electrostatic potential, HSE06's valence-band top lies 0.50 eV below r²SCAN's, and its conduction-band bottom 0.27 eV above r²SCAN's, whose gap is 2.81 eV with the supercell's settings. These values leave out spin–orbit coupling, which narrows the ground state's gap by 0.53 eV. Unless it is said below, a deep level stays put while those edges move, so its depth changes by that edge's shift.", "The level (−1/−3) takes more than one electron at once (negative U), and there the charge −2 lies 0.42 eV higher.", "At a charge of 0, with six unpaired electrons and 97% of the atoms' spin on one Eu, it has 6 O at 2.38 Å, where Bi had 6 O at 2.39 Å. At a charge of −1, with seven unpaired electrons and 95% of the atoms' spin on one Eu, it has 6 O at 2.42 Å, where Bi had 6 O at 2.39 Å. At a charge of −3, with seven unpaired electrons and 97% of the atoms' spin on one Eu, it has 6 O at 2.39 to 2.42 Å, where Bi had 6 O at 2.39 Å. At a charge of −4, with eight unpaired electrons and 85% of the atoms' spin on one Eu, it has 6 O at 2.40 to 2.42 Å, where Bi had 6 O at 2.39 Å.", "At a charge of −1 the defect can capture a hole from the valence-band top, which frees 2.37 eV. The atoms then move, by 0.8 amu^½ Å in mass-weighted distance, and give 0.43 eV to phonons, so the emission peaks at 1.94 eV. Of that relaxation, 0.29 eV is the correction for the cell's size, mostly for the ions' polarisation beyond it. The motion and its forces are only those within the cell. By the forces that set off that motion, the phonons' mean energy is 68 meV, and so the Huang–Rhys factor is 6.4. That makes the band 0.41 eV wide at half its height in the cold, and 0.44 eV at 300 K. The two states' parabolas cross 2.2 eV up, which is the classical barrier to capture without light. Any error in HSE06's gap passes into these energies. Stiff modes rule the phonons' mean energy, so the Huang–Rhys factor is a lower bound. This isn't the light of a transition within Eu's own d or f shells, which wasn't calculated. In our tests in GaN, this method's emission peaks were 0.15 to 0.9 eV too low.", "At a charge of −4, but for the move of the conduction-band bottom to HSE06's, electrons are bound hardly more deeply than in the perfect crystal, if at all, and may lie on the host. So that charge isn't counted. Whether a charge more negative than −3 is stable isn't known, since that turns on an energy that this method can't give.", "These numbers aren't settled, and are only for information. With the Fermi level at the valence-band top, the formation energy came out at 11.48 eV at a charge of −4. Counted from the valence-band top, the runs put the level (−3/−4) at 3.41 eV.", "With the Fermi level at the valence-band top, the formation energy is 3.61 eV at a charge of +1. By these runs that charge is never stable, and in a larger cell the defect may not keep it.", "O₂ is taken as no richer than at 1000 K and 1 bar, and all else is at 0 K. With the Fermi level less than 1.34 eV below the conduction-band bottom its energy is below zero, so it would form until it had pushed the Fermi level back.", "By this method, the last electron at a charge of −3 is bound hardly more deeply, if at all, than one that traps itself in the perfect crystal, which gains 0.61 eV with its self-interaction avoided. So it may belong or pass to the host, and that charge may not be stable. Each charge's spin was set by Hund's rule. An electron that might trap itself beside it wasn't sought. Only the nearest neighbours are listed, so longer bonds may be left out. In such a compound of Bi, HSE06's gap may be too wide as well as too narrow, and the levels' depths err with it. The edges' error also passes into the formation energies of charged states, and of those with a shallow or localised carrier.", "The remaining notes are on the crystal's structure and ground state.", "Without spin–orbit coupling, a wide gap in r²SCAN of an oxide of Bi is typically within about 10% of the measured edge of absorption."]}, "run_times": {"this_property": ["Our DFT code, r²SCAN single point (9 atoms, 96 k-points): 7 s on 4 vCPUs (AMD EPYC).", "Our DFT code, HSE06 single point with band energies (9 atoms, 96 k-points, bands at 3 k-points): 39 s on 16 vCPUs (AMD EPYC).", "Our DFT code, r²SCAN single point with band energies (9 atoms, 6×6×6 k-mesh, bands at 4 k-points): 10 s on 4 vCPUs (AMD EPYC).", "Our DFT code, r²SCAN DFPT Γ-point phonons, permittivity and Born charges with their ground state (9 atoms, 96 k-points, further k-points of its own for the field's response): 17 s on 16 vCPUs (AMD EPYC).", "pydefect, finite-size charge corrections, 30 runs: 2 to 4 s each on 4 vCPUs, summing to 81 s.", "Its runs, timed or not, include those on the perfect crystal, and any on an element, but not those behind its hull of competing phases."]}}